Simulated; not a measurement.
{"formula": "Ba2DySbO6", "space_group": "Fm-3m", "property": "doping limits", "method": {"name": "r²SCAN supercells of the charged native defects, at one k-point, corrected for their size, and set against HSE06's band edges", "program": "VASP 6.6.1, with our DFT code for the band edges and the permittivity, and pydefect 0.10.1 for the correction", "known_error": "Where two crystals' limits differed by 0.75 eV or more, the one with the lower value had reached the higher measured carrier density in 26 of 26 p-type pairs, mostly against three oxides, and 36 of 47 n-type ones, and in wide gaps the limits can be too hopeful by 0.7 eV or more."}, "notes": ["A limit is the Fermi level at which the first of these native defects costs nothing, and says nothing of whether a dopant dissolves or is shallow.", "The remaining notes are on the crystal's structure and ground state.", "Dy is calculated as trivalent, with its 4f electrons held in the core, so their moment and levels are left out. Its PAW file is pslibrary's, regenerated with an added f projector that was set by agreement with VASP.", "The gap in r²SCAN is usually too narrow, but the 4f levels that are left out, above all Pr's and Tb's, can really lie inside a wide gap, and make the real one narrower still.", "The ground state's values with spin–orbit coupling are our DFT code's without it, plus the changes that VASP finds in r²SCAN, since our DFT code can't add it with our PAW files that hold 4f electrons in the core."], "caution": "Some of these results are doubtful; see the notes after them.", "values": {"host_band_gap_eV": 5.64, "p_type_limit_above_valence_band_eV": 0.72, "n_type_limit_below_conduction_band_eV": 1.52, "growth_for_these_limits": "the best for each doping"}, "structure": {"cell": {"a": 8.434}, "sites": [["Ba", "8c", 0.25, 0.25, 0.25], ["Dy", "4a", 0, 0, 0], ["Sb", "4b", 0.5, 0.5, 0.5], ["O", "24e", 0.2639, 0, 0]], "relaxed_in": "r²SCAN", "starting_structure": "a measured one from the Crystallography Open Database"}, "ground_state": {"method": "r²SCAN", "program": "our DFT code", "energy_above_hull_meV_per_atom": 0, "magnetic_order_without_4f_moments": "none"}, "notes_on_the_results": {"notes": ["The limits are from vacancies of Ba, Dy, Sb and O; interstitial Ba, Dy, Sb and O; the antisites O on Ba, O on Dy, O on Sb, Ba on O, Dy on O, Dy on Ba, Sb on O, Sb on Ba, Sb on Dy, Ba on Dy and Dy on Sb. Net charges are in brackets, with any spin. With its electrons paired, each is taken at its usual charges, or, if it has none, at growing charges of both signs, up to one that is too great for it, and beyond 4 only as far as its ions' full charges lead. Unpaired electrons are tried where one of those states has a level for them. A listed state needn't be the defect's stable one anywhere in the gap, and at a high charge may include carriers that the host traps beside it. The supercell has 60 atoms, and its images lie 10.3 Å apart. There, at one mean-value k-point, away from Γ, VASP relaxed 119 defect structures with PBEsol, and then, with r²SCAN, each defect's best at each charge that it held. A relaxation stops, often at its first step in the second functional, once it is predicted to gain under 4 meV more in the first or 8 meV in the second, and that gain is counted. One that runs out of steps may have up to 50 meV left. The size correction (after Kumagai and Oba) uses a static permittivity of 22.", "Aligned by the mean electrostatic potential, HSE06's valence-band top lies 0.79 eV below r²SCAN's, and its conduction-band bottom 0.27 eV above r²SCAN's, whose gap is 4.58 eV with the supercell's settings. These values leave out spin–orbit coupling, which hardly changes the ground state's gap. The 4f electrons of Dy are held in the core, so any band edge, level or trapping that they would bring is left out. The chemical potentials are bounded by the crystal's competing phases, calculated in our DFT code with r²SCAN at 0 K, and by O₂ at 1000 K and 1 bar, with free energies from CODATA and the NIST-JANAF tables. Any lower form of its own formula is ignored.", "p-type limit: 0.72 eV, counted from the valence-band top into the gap. With the Fermi level there, the O vacancy (2+) costs nothing. This is in the growth that favours p-type doping most, with chemical potentials, counted from the elements at 0 K, of −4.50 eV for Ba, −8.20 eV for Dy, −5.85 eV for Sb and −1.10 eV for O, in equilibrium with O₂ gas at 1000 K and 1 bar, solid Ba₄DySbO₈ (structure by analogy) and solid BaDy₂O₄ from the Materials Project.", "In that growth, with the Fermi level at the valence-band top, the formation energies, in the order in which the donors would pin it, are −1.43 eV for the O vacancy (2+), −0.62 eV for Sb on Dy (2+), 2.84 eV for Dy on O (5+), 2.87 eV for Ba on O (4+), 4.01 eV for interstitial Sb (5+), 2.57 eV for interstitial Dy (3+), 0.86 eV for Dy on Ba (+), 3.88 eV for Dy on O (4+, spin 1/2), 5.27 eV for Sb on O (5+), 1.11 eV for the O vacancy (+, spin 1/2), 5.19 eV for interstitial Sb (4+, spin 1/2), 6.37 eV for Sb on O (4+, spin 1/2), 5.40 eV for interstitial Sb (3+), 5.57 eV for Ba on O (3+, spin 1/2), 6.13 eV for Dy on O (3+), 4.73 eV for interstitial Ba (2+), 2.58 eV for Sb on Dy (+, spin 1/2), 8.66 eV for Sb on O (3+), 6.46 eV for interstitial Dy (2+, spin 1/2), 8.03 eV for Ba on O (2+), 8.28 eV for interstitial Sb (2+, spin 1/2), 4.37 eV for Sb on Ba (+), 9.64 eV for Dy on O (2+, spin 1/2), 10.80 eV for Sb on O (2+, spin 1/2), 6.17 eV for O on Dy (+), 7.34 eV for O on Sb (+, spin 1), 9.27 eV for interstitial Ba (+, spin 1/2), 12.19 eV for Ba on O (+, spin 1/2), 13.18 eV for Sb on O (+) and 13.80 eV for Dy on O (+). Around the O vacancy (2+), its nearest Sb (at first 1.99 Å away) moves about 0.1 Å outwards, and its nearest Dy (at first 2.23 Å away) moves about 0.1 Å outwards.", "n-type limit: 1.52 eV, counted from the conduction-band bottom into the gap. With the Fermi level there, the Dy vacancy (3−) and Dy on Sb (2−) cost nothing. This is in the growth that favours n-type doping most, with chemical potentials, counted from the elements at 0 K, of −2.78 eV for Ba, −5.05 eV for Dy, 0.00 eV for Sb and −3.17 eV for O, in equilibrium with elemental Sb and solid BaSb₃ from the Materials Project.", "In that growth, with the Fermi level at the conduction-band bottom, the formation energies, in the order in which the acceptors would pin it, are −4.57 eV for the Dy vacancy (3−), −3.05 eV for Dy on Sb (2−), −2.80 eV for the Ba vacancy (2−), −3.97 eV for the Sb vacancy (5−), −2.97 eV for O on Ba (4−), −0.57 eV for interstitial O (2−), −0.85 eV for interstitial O (3−, spin 1/2), −0.50 eV for O on Ba (3−, spin 1/2), −0.66 eV for the Sb vacancy (4−, spin 1/2), −0.23 eV for O on Dy (4−, spin 1/2), 0.11 eV for O on Sb (5−), 1.01 eV for O on Dy (3−), 0.70 eV for the Dy vacancy (2−, spin 1/2), 0.52 eV for Ba on Dy (−), 2.92 eV for O on Sb (4−, spin 1/2), 1.80 eV for O on Ba (2−), 3.81 eV for Sb on O (3−), 1.43 eV for Dy on Sb (−, spin 1/2), 3.59 eV for O on Dy (2−, spin 1/2), 5.70 eV for O on Sb (3−), 2.15 eV for interstitial O (−, spin 1/2), 8.64 eV for O on Sb (2−, spin 1/2), 9.12 eV for Ba on O (2−), 5.38 eV for Sb on O (−), 5.73 eV for O on Ba (−, spin 1/2), 13.13 eV for Dy on O (2−, spin 1/2), 7.63 eV for O on Dy (−, spin 1), 12.41 eV for O on Sb (−, spin 1) and 13.36 eV for Dy on O (−). For O on Dy (5−), O on Sb (7−), Ba on O (4−), Ba on O (3−) and Dy on O (3−) there is only a rough estimate from PBEsol, by which each would pin the Fermi level later. Around the Dy vacancy (3−), its 6 nearest O (at first 2.23 Å away) move about 0.1 Å outwards.", "HSE06 often falls short in a gap this wide. DD-RSH-CAM, a hybrid whose exact exchange follows the crystal's screening in r²SCAN, puts the band edges 7.1 eV apart, by our DFT code and without spin–orbit coupling. In oxides that is often 0.5 eV or more too wide. With its edges in place of HSE06's, the same defects would give a p-type limit of 1.66 eV and an n-type limit of 2.01 eV. In our tests on four oxides and nitrides, published n-type limits lay within about 0.2 eV of DD-RSH-CAM's, and three p-type ones between the two hybrids'.", "O on Ba (2+), O on Ba (+), O on Dy (3+), O on Dy (2+), O on Sb (3+), O on Sb (2+), Sb on O (7+), Sb on O (6+), Sb on Ba (3+) and Sb on Ba (2+) are left out, since each doesn't hold that charge here, and takes electrons from the valence band or from distant atoms. Ba on O (−) and Sb on O (2−) are left out, since each doesn't hold that charge here, and gives electrons to the conduction band or to distant atoms. Whether a defect holds a charge was tested only in PBEsol or r²SCAN, so a state that is left out might be held with the Fermi level between r²SCAN's band edge and HSE06's. The p-type limit lies beyond r²SCAN's own band edge, so such a state could pin the Fermi level sooner. One of the runs for O on Ba (4−) gave no usable energy, so a cheaper form may have been missed. A hole or an electron in a wide orbital that is made of a band's own states is taken to move with that band's edge from r²SCAN to HSE06. The formation energies above include that change, which is 0.79 eV for the Dy vacancy (2−, spin 1/2)."]}, "run_times": {"this_property": ["Our DFT code, r²SCAN single point (10 atoms, 4×4×4 k-mesh): 7 s on 4 vCPUs (Intel Xeon Platinum 8488C).", "Our DFT code, HSE06 single point with band energies (10 atoms, 4×4×4 k-mesh, bands at 1 k-point): 17 s on 16 vCPUs (Intel Xeon).", "Our DFT code, r²SCAN single point with band energies (10 atoms, 5×5×5 k-mesh, bands at 4 k-points): 6 s on 4 vCPUs (Intel Xeon).", "Our DFT code, r²SCAN DFPT Γ-point phonons, permittivity and Born charges with their ground state (10 atoms, 4×4×4 k-mesh, 4×4×4 k-mesh for the field's response in a reduced basis, 8×8×8 k-mesh for the sum of the electric susceptibility): 5.1 min on 4 vCPUs (Intel Xeon 6975P-C).", "pydefect, finite-size charge corrections, 181 runs: 1 to 4 s each on 4 vCPUs, summing to 7.3 min.", "Our DFT code, r²SCAN DFPT permittivity and Born charges with their ground state (10 atoms, 4×4×4 k-mesh, 4×4×4 k-mesh for the field's response in a reduced basis, 8×8×8 k-mesh for the sum of the electric susceptibility): 97 s on 4 vCPUs (AMD EPYC).", "Our DFT code, RPA@r²SCAN dielectric matrix at one q-point with its ground state (10 atoms, 4 k-points, 1,346 empty bands, 150 eV screening cutoff): 17 s on 16 vCPUs (Intel Xeon).", "Our DFT code, DD-RSH-CAM single point (10 atoms, 4×4×4 k-mesh): 25 s on 16 vCPUs (Intel Xeon).", "Our DFT code, DD-RSH-CAM's screened stand-in single point with band energies (10 atoms, 4×4×4 k-mesh, bands at 1 k-point): 33 s on 16 vCPUs (Intel Xeon).", "Its runs, timed or not, include those on the perfect crystal, and any on an element, but not those behind its hull of competing phases."]}}